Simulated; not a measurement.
{"formula": "Rb6SrCl8", "space_group": "Fm-3m", "property": "refractive index and optical absorption", "method": {"name": "r²SCAN+rVV10 by independent particles, moved to HSE06's gap, without excitons, local fields, phonons or spin–orbit coupling", "program": "dft", "known_error": "In our tests on 54 crystals with direct gaps over 1.2 eV, it missed the refractive index measured below the gap by 3% on average, while Abbe numbers were about a quarter too high, and absorption near the edge was often only half the measured."}, "notes": ["The onsets rest on HSE06's gap, which is too narrow in such halides, and leave out excitons, which lower a real edge and so take back part of that error. In our tests on five, that gap lay from 1.5 eV under the measured edge of absorption to 0.3 above it.", "The remaining notes are on the crystal's structure and ground state.", "The gap of a halide in r²SCAN+rVV10 is typically 25 to 35% too narrow, by our tests."], "structure": {"cell": {"a": 13.05}, "sites": [["Rb", "24d", 0, 0.25, 0.25], ["Sr", "4a", 0, 0, 0], ["Cl", "8c", 0.25, 0.25, 0.25], ["Cl", "24e", 0.2214, 0, 0]], "relaxed_in": "r²SCAN+rVV10", "starting_structure": "a calculated one from the Alexandria database"}, "values": {"refractive_index_at_long_wavelengths": 1.52, "electronic_permittivity": 2.32, "refractive_index_at_589_nm": 1.54, "abbe_number": 50, "onset_of_direct_absorption_at_1_per_μm_eV": 6.45, "onset_above_band_gap_eV": 0.01, "onset_of_direct_absorption_at_10_per_μm_eV": 7.28, "direct_absorption_at_589_nm_per_μm": 0, "efficiency_of_an_ideal_solar_cell_0.5_μm_thick_by_direct_absorption_percent": 0.0}, "ground_state": {"method": "r²SCAN+rVV10", "program": "dft", "energy_above_hull_meV_per_atom": 24, "magnetic_order": "none"}, "notes_on_the_results": {"notes": ["Every transition is moved up by 0.78 eV, which makes the least direct gap 6.45 eV, as in HSE06. That is also its band gap.", "The transition across r²SCAN+rVV10's least direct gap, at Γ, is allowed: its Kane energy 2|p|²/m is 5.65 eV, as a mean over polarisations. That is summed over the 3 transitions within about 0.03 eV of the lowest.", "Up to 13 eV, the mean ε₂, smoothed by 0.1 eV, has peaks of 3.5 at 9.2 eV and 3.1 at 11.4 eV."]}, "run_times": {"this_property": ["HSE06 single point with band energies (15 atoms, 2×2×2 k-mesh, bands at 1 k-point): 8 s on 16 vCPUs (Intel Xeon).", "r²SCAN+rVV10 single point with independent-particle optics (15 atoms, 3×3×3 k-mesh, 167 bands, k·p interpolation between the k-points): 40 s on 4 vCPUs (AMD EPYC).", "r²SCAN+rVV10 single point with independent-particle optics (15 atoms, 3×3×3 k-mesh, 1 k-point for the optics, 62 empty bands): 30 s on 4 vCPUs (AMD EPYC).", "Together these used 6.8 vCPU-minutes."]}}